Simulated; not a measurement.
{"property": "hyperfine couplings of a paramagnetic defect, as ESR and ENDOR would see them", "host": "anatase TiO₂", "formula": "TiO2", "defect": "Sn on a site of Ti", "symbol": "Sn_Ti", "charge": 1, "spin_S": "1/2", "method": "Every coupling is calculated by DFT, and not measured, in the plane-wave PAW program VASP 6.6.1 (a patched build), with the tensors as in Szász, Hornos, Marsman and Gali (Phys. Rev. B 88, 075202). Each is under its method's name: the screened hybrid HSE06; DD-PBE0, an unscreened hybrid with a share of 1/ε∞ = 0.166 of exact exchange (with ε∞ from r²SCAN in our DFT code); the meta-GGA r²SCAN; or the GGA PBEsol. With less exact exchange a trapped carrier tends to spread further. The cell has 162 sites, on r²SCAN's lattice from our DFT code, with the Γ point alone, a cutoff of 400 eV and the PAW files O, Sn_d_GW and Ti_sv. The starting structure and the spin came from an earlier search over sites, shapes and spins, in r²SCAN and HSE06 in our DFT code. HSE06 relaxed it at that spin, aiming at forces under 0.05 eV/Å. Each method was then made self-consistent at that one structure and spin, from HSE06's orbitals. The contact term includes VASP's perturbative term for the core's polarisation at O and Ti, which VASP finds with a GGA's potential in every method. It leaves out the frozen core's polarisation at Sn. The calculation is scalar-relativistic, with no spin–orbit coupling, and so has no g shift and no orbital term. It has no vibrations either. Nuclear spins, moments and abundances are from EasySpin's table, after Stone (IAEA INDC(NDS)-0658 and 0650).", "lab_check": "For nuclei other than transition-metal guests' own, the method passed its check against 73 measured couplings of 45 centres: HSE06's median error in a coupling's size was 7%, with 65 within 30%. DD-PBE0's was 7%, r²SCAN's 10% and PBEsol's 19%. HSE06's median error in 16 measured quadrupole couplings' sizes was 8%, and 58 of 71 centres had the point group of their source's model. Signs weren't checked, and many of the measured values were read from abstracts or from others' tables. Another 8 measured centres have no finished calculation.", "known_error": "In tests in HSE06 on a few centres, the largest coupling of the atom with the most spin changed by up to 7% in a cell twice as large (5 centres, in SiC, AlN, Si₃N₄ and HfO₂), by up to 3% with a higher cutoff and finer grids (9 centres), and by under 1% when relaxed further (10). In the first two of those tests, weaker couplings changed by up to 11% and 6%. All of those were at the Γ point. For five more centres in smaller cells of InGaZnO₄, In₂O₃ and ZnO, three of them at a mean-value point, the higher cutoff and finer grids changed none by over 4%. In narrower gaps the spin reaches further, and the errors are larger: for Se⁺ in Si, in PBEsol, 512 sites on a mesh changed the nearest Si's coupling by about 20%, and a weaker one by over a factor of two. Each PAW file was tested on a few small radicals or free ions, against all-electron X2C in PySCF in the same functional, with the coupling's operator by our own code. Each isotope below has VASP's error in a for the worst test with s-like spin, and for the worst with pure p or d spin, whose a comes from polarisation alone, where there was such a test. Those errors are percentages of the all-electron HSE06 value, and a positive one lies on the side away from zero. With p or d spin, much of r²SCAN's and PBEsol's difference from HSE06 in a is this error in the core's treatment, so b and the atoms' spins compare the functionals more fairly. The field gradients weren't tested in that way. Quadrupole couplings of B, Zn, Ga, Ge and In may be somewhat off. Searching 47 defects again, with three times the random moves, found a state that was over 0.1 eV lower at 5 of their 154 stable charges (3%), all in oxides.", "definitions": "Couplings are for H = S·A·I, with the state's whole spin S, and include the sign of the isotope's magnetic moment. The isotropic part a is the contact term. The axial part b is half of the dipolar principal value of largest size, so an axial tensor has a + 2b along its axis and a − b across it. At g = 2, 28.0 MHz splits a line by 1 mT. Vzz is the electric field gradient's principal value of largest size, and η is |Vxx − Vyy|/|Vzz|. In the methods other than HSE06, b and Vzz are from the principal values whose axes lie nearest to HSE06's. An atom's spin is the net spin, in electrons, of all the space that is nearer to it than to any other atom, so a vacancy's is shared among its neighbours. The parts by angular momentum are those within its PAW sphere, which misses much of a diffuse orbital and can take in some of a neighbour's. Places are in Å from the defect's middle. They and the axes are in the Cartesian frame of the primitive cell below. A small v is a vacancy.", "structure_in_HSE06": {"in_words": "One Sn lies on a 6-fold site of Ti, with 6 O at 2.00 to 2.19 Å.", "atoms_as_element_x_y_z_spin": ["Sn 0.00 0.00 0.00 0.00", "O 0.00 -1.95 -0.44 0.00", "O 0.00 1.95 -0.43 0.00", "O 1.95 0.00 0.53 0.00", "O -1.95 0.00 0.53 0.00", "O 0.00 0.00 -2.04 0.00", "O 0.00 0.00 2.19 0.88"]}, "spin_on_all_atoms_by_element": {"HSE06": {"O": 1.06, "Sn": 0.0, "Ti": -0.05}, "DD-PBE0": {"O": 1.06, "Sn": 0.0, "Ti": -0.06}, "r²SCAN": {"O": 1.07, "Sn": -0.01, "Ti": -0.06}, "PBEsol": {"O": 1.06, "Sn": 0.0, "Ti": -0.06}}, "isotopes": {"¹¹⁹Sn": {"I": "1/2", "γ/2π_MHz/T": -15.966, "natural_abundance_percent": 8.59, "tests_on_radicals": {"with s-like spin": {"all_electron_a_in_HSE06_MHz": -4108, "VASP's_error_percent": {"HSE06": -2, "r²SCAN": -3, "PBEsol": 4}}, "with pure p spin": {"all_electron_a_in_HSE06_MHz": -1134, "VASP's_error_percent": {"HSE06": -9, "r²SCAN": -22, "PBEsol": 8}}, "VASP's_error_in_b_in_HSE06_percent": 0}}, "¹⁷O": {"I": "5/2", "γ/2π_MHz/T": -5.774, "Q_barn": -0.0256, "natural_abundance_percent": 0.038, "tests_on_radicals": {"with s-like spin": {"all_electron_a_in_HSE06_MHz": -275, "VASP's_error_percent": {"HSE06": 3, "r²SCAN": 15, "PBEsol": 6}}, "with pure p spin": {"all_electron_a_in_HSE06_MHz": -58.8, "VASP's_error_percent": {"HSE06": 5, "r²SCAN": 69, "PBEsol": 19}}, "VASP's_error_in_b_in_HSE06_percent": 2}}, "⁴⁷Ti": {"I": "5/2", "γ/2π_MHz/T": -2.404, "Q_barn": 0.302, "natural_abundance_percent": 7.44, "tests_on_radicals": {"with pure d spin": {"all_electron_a_in_HSE06_MHz": 54.8, "VASP's_error_percent": {"HSE06": 21, "r²SCAN": -7}}, "with s-like spin": {"all_electron_a_in_HSE06_MHz": -40.1, "VASP's_error_percent": {"HSE06": -18, "r²SCAN": 28, "PBEsol": -20}}, "VASP's_error_in_b_in_HSE06_percent": 6}}}, "about_the_shells": "No symmetry was imposed on the runs. The approximate point group has those of the crystal's operations that keep the nearby atoms within 0.07 Å (0.2 Å in a flexible network, if its bonds match), and the main spins and their couplings within 15%, in HSE06 or on a mesh if one was run. Spins and tensors are averaged over it, since the supercell and its k-point often have less symmetry than the defect. Where they split like nuclei by more than that, the group found is too low. A shell is the nuclei of one element that lie about as far from the defect's middle and whose principal values match within about 5% of the largest, by symmetry or by chance. Its values are their mean, and its place, neighbours and axis are those of one of them. Only the defect's own atoms, those with the most spin and the most strongly coupled are given, and none that lies nearly as close to the defect's image in the next cell. The values are for one frozen structure, whose spin can be gathered on fewer atoms than ESR finds. A real centre that hops or tunnels between like distortions shows their average, and one on another of the host's sites may differ.", "approximate_point_group": "C2v", "shells": [{"nucleus": "¹¹⁹Sn", "count": 1, "role": "the defect's own", "place_Å": "0.00 0.00 0.00", "from_the_nearest_atom_with_the_most_spin_Å": 2.19, "neighbours": "6 O at 2.00 to 2.19 Å", "spin_on_each_atom": {"HSE06": -0.004, "DD-PBE0": -0.004, "r²SCAN": -0.005, "PBEsol": -0.004}, "spin_in_its_sphere_in_HSE06": {"s": -0.003, "p": -0.005, "d": -0.001, "f": 0.001}, "isotropic_a_MHz": {"HSE06": 125, "DD-PBE0": 129, "r²SCAN": 142, "PBEsol": 157}, "axial_b_MHz": {"HSE06": 5.14, "DD-PBE0": 4.69, "r²SCAN": 5.05, "PBEsol": 4.37}, "principal_values_in_HSE06_MHz": [135, 121, 119], "axis_of_b_in_HSE06": "0.00 0.00 1.00"}, {"nucleus": "¹⁷O", "count": 1, "role": "the one with the most spin in HSE06", "place_Å": "0.00 0.00 2.19", "neighbours": "2 Ti at 2.13 Å and 1 Sn at 2.19 Å", "spin_on_each_atom": {"HSE06": 0.876, "DD-PBE0": 0.827, "r²SCAN": 0.791, "PBEsol": 0.63}, "spin_in_its_sphere_in_HSE06": {"s": 0.013, "p": 0.701}, "isotropic_a_MHz": {"HSE06": -49.8, "DD-PBE0": -41.5, "r²SCAN": -94.1, "PBEsol": -23.5}, "core's_part_of_a_in_HSE06_MHz": 111, "axial_b_MHz": {"HSE06": -129, "DD-PBE0": -122, "r²SCAN": -118, "PBEsol": -91.3}, "principal_values_in_HSE06_MHz": [-307, 79.3, 78.3], "axis_of_b_in_HSE06": "0.00 1.00 0.00", "quadrupole_coupling_eQVzz/h_MHz": {"HSE06": -13.5, "DD-PBE0": -12.5, "r²SCAN": -11.8, "PBEsol": -7.96}, "η_in_HSE06": 0.02}, {"nucleus": "¹⁷O", "count": 4, "place_Å": "1.85 -1.87 2.82", "from_the_nearest_atom_with_the_most_spin_Å": 2.71, "neighbours": "3 Ti at 1.92 to 1.99 Å", "spin_on_each_atom": {"HSE06": 0.04, "DD-PBE0": 0.049, "r²SCAN": 0.055, "PBEsol": 0.071}, "spin_in_its_sphere_in_HSE06": {"s": 0.001, "p": 0.036}, "isotropic_a_MHz": {"HSE06": -8.97, "DD-PBE0": -8.35, "r²SCAN": -11.5, "PBEsol": -6.48}, "core's_part_of_a_in_HSE06_MHz": 5.88, "axial_b_MHz": {"HSE06": -7.06, "DD-PBE0": -8.34, "r²SCAN": -9.23, "PBEsol": -11.0}, "principal_values_in_HSE06_MHz": [-23.1, -1.97, -1.84], "axis_of_b_in_HSE06": "0.87 -0.42 0.25", "quadrupole_coupling_eQVzz/h_MHz": {"HSE06": 1.18, "DD-PBE0": 1.15, "r²SCAN": 1.1, "PBEsol": 1.15}, "η_in_HSE06": 0.97}, {"nucleus": "⁴⁷Ti", "count": 2, "place_Å": "-2.11 0.01 2.49", "from_the_nearest_atom_with_the_most_spin_Å": 2.13, "neighbours": "6 O at 1.81 to 2.13 Å", "spin_on_each_atom": {"HSE06": -0.02, "DD-PBE0": -0.021, "r²SCAN": -0.021, "PBEsol": -0.018}, "spin_in_its_sphere_in_HSE06": {"s": -0.001, "p": -0.003, "d": -0.019}, "isotropic_a_MHz": {"HSE06": 2.84, "DD-PBE0": 2.6, "r²SCAN": 4.05, "PBEsol": 2.33}, "core's_part_of_a_in_HSE06_MHz": -0.99, "axial_b_MHz": {"HSE06": -0.16, "DD-PBE0": -0.15, "r²SCAN": -0.18, "PBEsol": -0.09}, "principal_values_in_HSE06_MHz": [3.06, 2.95, 2.51], "axis_of_b_in_HSE06": "-0.10 0.00 1.00", "quadrupole_coupling_eQVzz/h_MHz": {"HSE06": 28.4, "DD-PBE0": 27.6, "r²SCAN": 27.1, "PBEsol": 24.5}, "η_in_HSE06": 0.33}], "agreement_between_methods": {"about": "Each is against HSE06. The overlap is 1 − Σ|s − s′|/Σ(|s| + |s′|) over all atoms, and is 1 where their spins are the same. The counts and the mean are over the shells above that have a principal value of 5 MHz or more in HSE06, and the mean is of the changes' sizes, in the principal value whose axis lies nearest to that of HSE06's largest.", "DD-PBE0": {"overlap_of_the_atoms'_spins": 0.95, "shells_with_the_same_sign_of_a": "3 of 3", "same_strongest_shell": true, "mean_change_in_the_largest_principal_value_percent": 6}, "r²SCAN": {"overlap_of_the_atoms'_spins": 0.92, "shells_with_the_same_sign_of_a": "3 of 3", "same_strongest_shell": true, "mean_change_in_the_largest_principal_value_percent": 16}, "PBEsol": {"overlap_of_the_atoms'_spins": 0.77, "shells_with_the_same_sign_of_a": "3 of 3", "same_strongest_shell": true, "mean_change_in_the_largest_principal_value_percent": 26}}, "host_crystal": {"space_group": "I4_1/amd", "primitive_cell_Å": ["-3.7775 0.0000 0.0000", "0.0000 -3.7775 0.0000", "1.8888 1.8888 4.7904"], "supercell_matrix": [[2, -1, 2], [1, -2, -2], [4, 1, 1]], "nearest_image_Å": 12.8}, "run_times": ["a rough start in PBEsol or PBEsol+U, an HSE06 relaxation, and the couplings in HSE06 and then in the three other methods, in VASP (162 atoms): 12,249 s on 16 vCPUs (AMD EPYC)."]}